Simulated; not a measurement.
{"formula": "TmCr2Si2", "space_group": "I4/mmm", "property": "Bader charges", "method": {"name": "r²SCAN, with Bader's analysis of the density", "program": "our DFT code", "known_error": "In our tests on ten compounds of lanthanides with 4f in the core, our DFT code's charge on the lanthanide was 0.03 to 0.08 e higher than VASP's, and no other element's differed by more."}, "notes": ["A Bader charge is not an oxidation state: in a salt it's usually smaller, and in an alloy it also counts how the atoms share the space.", "Our own script averages the atoms' charges, and gives any maximum of the density on a bond between two like atoms of a non-metal or metalloid to those atoms.", "Electrons between the atoms, as in an electride, count as an atom's unless the density has a maximum there.", "The remaining notes are on the crystal's structure and ground state.", "Tm is calculated as trivalent, with its 4f electrons held in the core, so their moment and levels are left out. Its PAW file is pslibrary's, regenerated with an added f projector that was set by agreement with VASP.", "r²SCAN can give a metal moments that are too large, or that the real one lacks, and can choose the wrong order.", "r²SCAN's large moments on Cr made several metals' volumes over 5% too large in our tests."], "values": {"mean_charges_e": {"Tm": 1.6, "Cr": 0.43, "Si": -1.24}, "mean_basin_volumes_Å3": {"Tm": 15.3, "Cr": 13.2, "Si": 20.4}}, "structure": {"cell": {"a": 3.933, "c": 10.654}, "sites": [["Tm", "2a", 0, 0, 0], ["Cr", "4d", 0, 0.5, 0.25], ["Si", "4e", 0, 0, 0.3894]], "relaxed_in": "r²SCAN", "starting_structure": "a calculated one from the Materials Project"}, "ground_state": {"method": "r²SCAN", "program": "our DFT code", "energy_above_hull_meV_per_atom": 0, "magnetic_order_without_4f_moments": "antiferromagnetic"}, "run_times": {"this_property": ["Our DFT code, r²SCAN single point with Bader charges (5 atoms, 1,125 k-points, spin-polarised): 42 s on 4 vCPUs (AMD EPYC)."]}}